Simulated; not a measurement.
{"material": "Fe(110) on Pb-ended PbTiO₃(100) (tetragonal perovskite structure)", "family": "metal films on oxides and halides", "design": {"metal": "Fe(110)", "substrate": "PbTiO3(100):Pb"}, "interface": "Fe(110) on Pb-ended PbTiO₃(100) (tetragonal perovskite structure)", "metal_structure": "bcc", "model": "A clean film on a clean face, at 0 K. It is strained to a common cell with at least six of its atoms to a layer, and never to a smaller one or a multiple of that, even where the two lattices match, so it usually meets the face at many different sites. The work of adhesion is the work to part them, or twice the metal's surface energy if that is less. The contact angle follows from it by the Young–Dupré equation.", "method": "r²SCAN+rVV10 with PAW at 450 eV, in the DFT code. The learned potential PET-MAD searched for the face's reconstruction and the film's placing, and DFT relaxed the lowest that it found, with the ceramic's lower half held and the film's outer layers rigid. There is no dipole correction. Each material's crystal and surface energy, and an insulator's band edges, were calculated once beforehand, and aren't among this design's timed runs.", "check_against_measurements": {"summary": "The work of adhesion was compared with published wetting, mostly read at second hand (Harding 1970, Ogino 1973, Li 1992, Gladkikh 2015, and others). Nearly all is of liquid drops, whose works were divided by 0.78, the median ratio of the liquids' measured tensions to the calculated surface energies. On 46 pairs, changes were 0.73 J/m² off, against 0.84 for predicting none, but changes of substrate alone were no better than predicting none, and Fe, Co and Ni on silica came out about 1 J/m² too low. So the least change is supported only for a change of metal. A single contact angle, fitted to all pairs, does better, at 0.60. Pairs that reacted in the laboratory were left out, though some are allowed here, such as Ti on MgO. The angle was not scored, and the height and the barrier are unchecked. Three pairs that were found later, on Y₂O₃ and BaTiO₃, were missed by 0.4 to 0.6 J/m², and leave those figures nearly as they are. Only 16 of the listed crystals were compared, so the rest are unchecked, as are films of Sb, Bi and compounds.", "properties": {"work of adhesion": {"bar": "missed, with an error in a change of 0.73 J/m² where at most 0.45 was allowed, and 73% of signs right where 80% were needed", "least_change_taken_as_resolved": "0.8 J/m²"}}, "failed": {"a work of adhesion's change between two substrates": "an error in a change of 0.68 J/m², against a bar of 0.45 and 0.60 for predicting no change"}}, "warnings": ["This face's ending names its highest atoms, or an ionic crystal's highest cation, which needn't make up its whole outer plane.", "A barrier below about 1 eV may be no barrier at all, since r²SCAN's Fermi level stops near its own conduction edge, which lies up to 0.8 eV below HSE06's.", "PET-MAD has no spin and distorts iron films, so this placing is little better than random. A defect left in the film can lower the work by about 0.25 J/m².", "The pair was screened for reactions by a potential with no spin, which can miss this metal's.", "There is no Hubbard U, and no spin unless the metal is a magnet, so electrons that pass to the oxide's cations are poorly described.", "There is no spin–orbit coupling, which weakens the bonds of metallic bismuth, and lowers the conduction edge of a compound of lead or bismuth."], "work_of_adhesion_J_per_m2": 1.19, "work_to_part_J_per_m2": 1.19, "work_to_part_before_sides_relax_J_per_m2": 1.86, "work_to_part_by_PET_MAD_J_per_m2": 1.3, "given_back_as_sides_relax_J_per_m2": {"film": 0.32, "ceramic": 0.35}, "contact_angle_degrees": 125, "metal_surface_energy_J_per_m2": 2.84, "ceramic_surface_energy_mean_of_both_faces_J_per_m2": 1.07, "first_layer_above_highest_ceramic_atom_angstrom": 2.25, "first_layer_to_nearest_ceramic_atom": {"Fe–Ti": {"least_angstrom": 3.86, "mean_angstrom": 4.49, "film_atoms": 14, "film_atoms_near_the_least": 5, "near_means_within_angstrom": 0.35}, "Fe–O": {"least_angstrom": 1.95, "mean_angstrom": 2.81, "film_atoms": 14, "film_atoms_near_the_least": 5, "near_means_within_angstrom": 0.35}, "Fe–Pb": {"least_angstrom": 2.67, "mean_angstrom": 2.97, "film_atoms": 14, "film_atoms_near_the_least": 8, "near_means_within_angstrom": 0.35}}, "in_the_top_angstrom_of_a_cell_of_the_bare_face": "1 Pb and 1 O", "area_angstrom2": 81.7, "film_principal_strains": [0.0148, -0.0026], "angle_as_laid_between_film_shortest_in_plane_bond_and_face_shortest_repeat_degrees": 6.9, "k_mesh": [5, 2, 1], "electron_barrier_with_HSE06_edges_eV": 0.83, "ceramic_HSE06_gap_on_its_mesh_eV": 2.93, "barrier_range_over_the_middle_atoms_eV": 0.2, "barrier_definition": "The bulk's HSE06 conduction edge, lined up on the electrostatic potential at the slab's middle atoms, less the slab's r²SCAN+rVV10 Fermi level. The range is the span of those atoms' line-ups. That span is between single sites of a thin, relaxed slab, and isn't the mean's error. In 173 test designs the innermost atoms alone moved the mean by at most about 0.25 eV.", "bulk_HSE06_and_r2SCAN_edges_seconds_on_16_CPUs": 9, "crystals": ["PbTiO₃ is indexed in P4mm, with a = 3.874 Å, c = 4.215 Å, as DFT relaxed it. It started from the Crystallography Open Database's entry 2107521, which PET-MAD relaxed first."], "structure_relaxed_by_PET_MAD": {"cell_angstrom": [[3.874, 4.215, 0.0], [-11.623, 8.43, 0.0], [0.0, 0.0, 28.564]], "elements": ["Ti", "Ti", "Ti", "Ti", "Ti", "O", "O", "O", "O", "O", "O", "O", "O", "O", "O", "Pb", "Pb", "Pb", "Pb", "Pb", "O", "O", "O", "O", "O", "Ti", "Ti", "Ti", "Ti", "Ti", "O", "O", "O", "O", "O", "O", "O", "O", "O", "O", "Pb", "Pb", "Pb", "Pb", "Pb", "O", "O", "O", "O", "O", "Ti", "Ti", "Ti", "Ti", "Ti", "O", "O", "O", "O", "O", "O", "O", "O", "O", "O", "Pb", "Pb", "Pb", "Pb", "Pb", "O", "O", "O", "O", "O", "Fe", "Fe", "Fe", "Fe", "Fe", "Fe", "Fe", "Fe", "Fe", "Fe", "Fe", "Fe", "Fe", "Fe", "Fe", "Fe", "Fe", "Fe", "Fe", "Fe", "Fe", "Fe", "Fe", "Fe", "Fe", "Fe", "Fe", "Fe", "Fe", "Fe", "Fe", "Fe", "Fe", "Fe", "Fe", "Fe", "Fe", "Fe", "Fe", "Fe", "Fe", "Fe", "Fe", "Fe", "Fe", "Fe", "Fe", "Fe", "Fe", "Fe", "Fe", "Fe", "Fe", "Fe", "Fe", "Fe"], "positions_angstrom": [[-5.812, 10.372, 5.698], [-1.937, 6.157, 5.698], [-5.812, 6.157, 5.698], [-9.686, 10.372, 5.698], [-1.937, 1.942, 5.698], [-9.686, 7.908, 5.649], [-1.938, 7.908, 5.649], [-5.812, 7.908, 5.649], [1.937, 3.693, 5.649], [-1.938, 3.693, 5.649], [-7.749, 10.052, 5.5], [-3.875, 5.837, 5.5], [-7.749, 5.837, 5.5], [-0.0, 1.622, 5.5], [-0.0, 5.837, 5.5], [-7.749, 8.373, 7.38], [-3.874, 4.158, 7.38], [-3.874, 8.373, 7.38], [-7.749, 12.588, 7.38], [0.0, 4.158, 7.38], [-5.812, 10.064, 7.504], [-1.938, 5.849, 7.504], [-5.812, 5.849, 7.504], [-9.686, 10.064, 7.504], [-1.938, 1.634, 7.504], [-5.812, 10.396, 9.474], [-1.937, 6.181, 9.474], [-5.812, 6.181, 9.474], [-9.686, 10.396, 9.474], [-1.937, 1.966, 9.474], [-9.686, 7.945, 9.474], [-1.937, 7.945, 9.474], [-5.812, 7.945, 9.474], [1.937, 3.73, 9.474], [-1.937, 3.73, 9.474], [-7.749, 10.036, 9.474], [-3.874, 5.821, 9.474], [-7.749, 5.821, 9.474], [0.0, 1.606, 9.474], [0.0, 5.821, 9.474], [-7.711, 8.45, 11.368], [-3.901, 4.281, 11.363], [-3.856, 8.508, 11.382], [0.062, -0.052, 11.343], [-0.043, 4.194, 11.337], [-5.796, 10.038, 11.383], [-1.865, 5.804, 11.399], [-5.812, 5.857, 11.393], [-9.763, 10.032, 11.402], [-1.974, 1.61, 11.44], [-5.806, 10.41, 13.396], [-1.927, 6.224, 13.378], [-5.739, 6.27, 13.4], [-9.698, 10.225, 13.413], [-1.975, 1.839, 13.315], [-9.718, 7.978, 13.184], [-1.882, 8.0, 13.342], [-5.726, 8.068, 13.376], [1.782, 3.612, 13.485], [-1.934, 3.621, 13.439], [-7.768, 10.085, 13.312], [-3.822, 5.874, 13.204], [-7.687, 5.926, 13.393], [-0.121, 1.469, 13.476], [-0.015, 5.752, 13.467], [-7.735, 8.218, 15.275], [-3.798, 4.158, 15.152], [-3.786, 8.436, 15.23], [-0.054, -0.323, 15.196], [-0.035, 3.942, 15.166], [-5.819, 10.425, 15.304], [-2.081, 5.972, 15.291], [-5.504, 6.028, 15.27], [-9.764, 9.788, 15.284], [-2.132, 1.598, 15.706], [-7.146, 15.918, 17.669], [-6.166, 13.789, 17.162], [-9.747, 18.718, 17.167], [-9.674, 16.332, 17.637], [-8.748, 14.075, 17.268], [-4.609, 15.795, 17.658], [-13.305, 21.081, 17.452], [-12.824, 18.75, 17.152], [-12.196, 16.389, 17.639], [-7.189, 18.511, 17.289], [-15.528, 21.891, 17.716], [-15.043, 19.386, 17.67], [-10.758, 21.146, 17.698], [-13.627, 23.405, 17.198], [-6.114, 17.406, 19.125], [-5.832, 14.772, 19.256], [-9.596, 19.89, 19.268], [-8.624, 17.73, 19.094], [-8.458, 15.181, 19.278], [-7.555, 13.049, 19.117], [-12.536, 22.522, 19.15], [-12.099, 20.092, 19.168], [-11.124, 17.969, 19.059], [-10.917, 15.424, 19.29], [-14.829, 23.242, 19.267], [-14.382, 20.715, 19.34], [-13.684, 18.253, 19.253], [-16.961, 20.714, 19.074], [-6.841, 15.804, 21.046], [-6.287, 13.395, 21.046], [-9.885, 18.514, 21.046], [-9.331, 16.105, 21.046], [-8.778, 13.696, 21.046], [-4.35, 15.503, 21.046], [-12.929, 21.223, 21.046], [-12.376, 18.815, 21.046], [-11.822, 16.406, 21.046], [-7.394, 18.212, 21.046], [-15.42, 21.524, 21.046], [-14.866, 19.116, 21.046], [-10.438, 20.922, 21.046], [-13.482, 23.632, 21.046], [-5.872, 16.858, 23.064], [-5.319, 14.449, 23.064], [-8.916, 19.567, 23.064], [-8.363, 17.159, 23.064], [-7.809, 14.75, 23.064], [-7.256, 12.342, 23.064], [-11.96, 22.277, 23.064], [-11.407, 19.868, 23.064], [-10.853, 17.46, 23.064], [-10.3, 15.051, 23.064], [-14.451, 22.578, 23.064], [-13.898, 20.169, 23.064], [-13.344, 17.761, 23.064], [-16.388, 20.47, 23.064]]}, "structure_relaxed_by_DFT": {"cell_angstrom": [[3.874, 4.215, 0.0], [-11.623, 8.43, 0.0], [0.0, 0.0, 28.564]], "elements": ["Ti", "Ti", "Ti", "Ti", "Ti", "O", "O", "O", "O", "O", "O", "O", "O", "O", "O", "Pb", "Pb", "Pb", "Pb", "Pb", "O", "O", "O", "O", "O", "Ti", "Ti", "Ti", "Ti", "Ti", "O", "O", "O", "O", "O", "O", "O", "O", "O", "O", "Pb", "Pb", "Pb", "Pb", "Pb", "O", "O", "O", "O", "O", "Ti", "Ti", "Ti", "Ti", "Ti", "O", "O", "O", "O", "O", "O", "O", "O", "O", "O", "Pb", "Pb", "Pb", "Pb", "Pb", "O", "O", "O", "O", "O", "Fe", "Fe", "Fe", "Fe", "Fe", "Fe", "Fe", "Fe", "Fe", "Fe", "Fe", "Fe", "Fe", "Fe", "Fe", "Fe", "Fe", "Fe", "Fe", "Fe", "Fe", "Fe", "Fe", "Fe", "Fe", "Fe", "Fe", "Fe", "Fe", "Fe", "Fe", "Fe", "Fe", "Fe", "Fe", "Fe", "Fe", "Fe", "Fe", "Fe", "Fe", "Fe", "Fe", "Fe", "Fe", "Fe", "Fe", "Fe", "Fe", "Fe", "Fe", "Fe", "Fe", "Fe", "Fe", "Fe"], "positions_angstrom": [[-5.812, 10.372, 5.698], [-1.937, 6.157, 5.698], [-5.812, 6.157, 5.698], [-9.686, 10.372, 5.698], [-1.937, 1.942, 5.698], [-9.686, 7.908, 5.649], [-1.938, 7.908, 5.649], [-5.812, 7.908, 5.649], [1.937, 3.693, 5.649], [-1.938, 3.693, 5.649], [-7.749, 10.052, 5.5], [-3.875, 5.837, 5.5], [-7.749, 5.837, 5.5], [-0.0, 1.622, 5.5], [-0.0, 5.837, 5.5], [-7.749, 8.373, 7.38], [-3.874, 4.158, 7.38], [-3.874, 8.373, 7.38], [-7.749, 12.588, 7.38], [0.0, 4.158, 7.38], [-5.812, 10.064, 7.504], [-1.938, 5.849, 7.504], [-5.812, 5.849, 7.504], [-9.686, 10.064, 7.504], [-1.938, 1.634, 7.504], [-5.812, 10.396, 9.474], [-1.937, 6.181, 9.474], [-5.812, 6.181, 9.474], [-9.686, 10.396, 9.474], [-1.937, 1.966, 9.474], [-9.686, 7.945, 9.474], [-1.937, 7.945, 9.474], [-5.812, 7.945, 9.474], [1.937, 3.73, 9.474], [-1.937, 3.73, 9.474], [-7.749, 10.036, 9.474], [-3.874, 5.821, 9.474], [-7.749, 5.821, 9.474], [0.0, 1.606, 9.474], [0.0, 5.821, 9.474], [-7.73, 8.432, 11.337], [-3.879, 4.257, 11.353], [-3.828, 8.498, 11.383], [-0.035, -0.045, 11.298], [-0.003, 4.232, 11.363], [-5.789, 10.04, 11.383], [-1.898, 5.828, 11.402], [-5.797, 5.87, 11.392], [-9.675, 10.03, 11.373], [-1.984, 1.583, 11.403], [-5.814, 10.409, 13.35], [-1.951, 6.197, 13.373], [-5.716, 6.314, 13.387], [-9.764, 10.207, 13.331], [-1.928, 1.919, 13.387], [-9.695, 7.972, 13.164], [-1.958, 7.975, 13.385], [-5.654, 8.109, 13.394], [1.797, 3.576, 13.414], [-1.89, 3.697, 13.402], [-7.746, 10.071, 13.365], [-3.849, 5.84, 13.232], [-7.659, 5.98, 13.354], [-0.047, 1.473, 13.24], [0.0, 5.828, 13.43], [-7.81, 8.281, 15.189], [-3.838, 4.12, 15.154], [-3.795, 8.628, 15.195], [-0.119, -0.339, 15.025], [0.0, 4.139, 15.175], [-5.696, 10.456, 15.306], [-2.073, 5.829, 15.285], [-5.572, 6.061, 15.283], [-9.869, 9.711, 15.271], [-1.787, 1.534, 15.291], [-7.075, 16.029, 17.71], [-6.364, 13.717, 17.199], [-10.052, 18.704, 17.21], [-9.578, 16.326, 17.748], [-9.076, 13.981, 17.215], [-4.559, 15.739, 17.695], [-13.135, 21.34, 17.714], [-12.731, 18.923, 17.195], [-12.069, 16.577, 17.772], [-7.611, 18.43, 17.751], [-15.592, 21.709, 17.794], [-15.094, 19.278, 17.724], [-10.676, 21.051, 17.746], [-13.694, 23.663, 17.25], [-6.011, 17.046, 19.583], [-5.525, 14.604, 19.585], [-9.167, 19.702, 19.615], [-8.543, 17.32, 19.661], [-8.013, 14.898, 19.566], [-7.404, 12.554, 19.533], [-12.164, 22.415, 19.646], [-11.648, 19.984, 19.579], [-11.021, 17.645, 19.593], [-10.494, 15.218, 19.659], [-14.629, 22.795, 19.618], [-14.106, 20.325, 19.649], [-13.518, 17.929, 19.598], [-16.61, 20.598, 19.59], [-7.023, 15.957, 21.623], [-6.47, 13.549, 21.623], [-10.067, 18.667, 21.623], [-9.514, 16.258, 21.623], [-8.96, 13.85, 21.623], [-4.532, 15.656, 21.623], [-13.111, 21.377, 21.623], [-12.558, 18.968, 21.623], [-12.004, 16.56, 21.623], [-7.576, 18.366, 21.623], [-15.602, 21.678, 21.623], [-15.048, 19.269, 21.623], [-10.621, 21.076, 21.623], [-13.665, 23.785, 21.623], [-6.054, 17.011, 23.642], [-5.501, 14.602, 23.642], [-9.099, 19.721, 23.642], [-8.545, 17.312, 23.642], [-7.992, 14.904, 23.642], [-7.438, 12.495, 23.642], [-12.143, 22.43, 23.642], [-11.589, 20.022, 23.642], [-11.036, 17.613, 23.642], [-10.482, 15.205, 23.642], [-14.633, 22.731, 23.642], [-14.08, 20.323, 23.642], [-13.526, 17.914, 23.642], [-16.57, 20.624, 23.642]]}, "run_times": ["search of a film's placings with PET-MAD (131 atoms): 165 s on 16 vCPUs (AMD EPYC).", "r²SCAN+rVV10 relaxation of a slab (131 atoms): 2,374 s on 60 vCPUs (AMD EPYC).", "r²SCAN+rVV10 relaxation of a slab, 5 runs (56 to 75 atoms): 109 to 2,167 s each on 16 vCPUs (AMD EPYC, Intel Xeon).", "r²SCAN+rVV10 levels of a slab (131 atoms): 133 s on 60 vCPUs (AMD EPYC)."]}